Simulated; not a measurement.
{"formula": "Cs2MnVS4", "space_group": "Fddd", "property": "Bader charges", "method": {"name": "r²SCAN+rVV10, with Bader's analysis of the density", "program": "our DFT code", "known_error": "In our tests on over 100 crystals, our DFT code's and VASP's mean charges of an element differed by 0.01 e in the median, and by about 0.3 e at most, in perchlorates, where our DFT code's match a calculation with all the electrons."}, "notes": ["A Bader charge is not an oxidation state: in a salt it's usually smaller, and in an alloy it also counts how the atoms share the space.", "Our own script averages the atoms' charges, and gives any maximum of the density on a bond between two like atoms of a non-metal or metalloid to those atoms.", "The remaining notes are on the crystal's structure and ground state.", "Without a U, the gap in r²SCAN+rVV10 of a compound with moments on an open d shell can be several times too narrow.", "r²SCAN+rVV10 can choose the wrong magnetic order, or give one to a crystal that really has none."], "caution": "The crystal's structure or ground state is in some doubt; see the notes after the results.", "structure": {"origin_choice": 2, "cell": {"a": 5.639, "b": 13.944, "c": 24.38}, "sites": [["Cs", "16g", -0.375, 0.125, 0.3022], ["Mn", "8a", 0.125, 0.125, 0.125], ["V", "8b", 0.125, 0.125, 0.625], ["S", "32h", 0.1026, 0.2829, 0.9265]], "relaxed_in": "r²SCAN+rVV10", "starting_structure": "a calculated one from the Alexandria database"}, "values": {"mean_charges_e": {"Cs": 0.83, "Mn": 1.12, "V": 1.51, "S": -1.07}, "mean_basin_volumes_Å3": {"Cs": 38.1, "Mn": 13.5, "V": 10.0, "S": 34.8}}, "ground_state": {"method": "r²SCAN+rVV10", "program": "our DFT code", "energy_above_hull_meV_per_atom": 16, "magnetic_order": "ferrimagnetic", "kind_of_order_is_decided_in_this_method": false}, "notes_on_the_results": {"notes": ["The remaining notes are on the crystal's structure and ground state.", "The crystal's relaxation moved far from the starting structure.", "The magnetic order is undecided, since the lowest states are too close to rank with confidence."]}, "run_times": {"this_property": ["Our DFT code, r²SCAN+rVV10 single point with Bader charges (32 atoms, 48 k-points, spin-polarised): 4.6 min on 16 vCPUs (Intel Xeon)."]}}